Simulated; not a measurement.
{"material": "amorphous Ge₁₅P₁₂Se₇₃", "nominal_atomic_percent": {"Ge": 15.0, "P": 12.0, "Se": 73.0}, "how_its_cells_were_made": "A learned potential (a NEP) cooled 6 melts of about 100 atoms (starting temperature 1200 K) at 0.7 K/ps, under 0.3 GPa, and another, PET-MAD, annealed them. VASP, in r²SCAN+rVV10 without spin, then relaxed each glass's atoms and volume at 0 K. The melts were cooled under a load, which was chosen to bring six trial glasses near their measured densities. So fast a quench leaves more disorder than a real glass has, and the composition may really crystallise or unmix.", "cell": "Number 6 of 6. One cell's values scatter about the glass's.", "atoms_in_the_cell": {"Ge": 15, "P": 12, "Se": 73}, "structure": {"method": "A learned potential's quench, last relaxed in r²SCAN+rVV10 by our DFT code.", "cubic_cell_side_angstrom": 14.322, "positions_angstrom": {"Ge": [[0.84, 4.01, 4.56], [7.51, 6.37, 4.28], [4.43, 11.94, 5.91], [7.39, 2.21, 13.42], [0.37, 3.23, 10.58], [11.42, 8.41, 11.28], [7.53, 2.82, 4.94], [9.82, 11.26, 10.45], [14.03, 8.18, 1.74], [3.97, 0.36, 8.06], [0.03, 11.72, 0.46], [11.48, 13.87, 8.34], [12.9, 2.08, 2.85], [6.44, 13.59, 0.47], [2.77, 7.12, 0.88]], "P": [[1.52, 4.33, 7.54], [13.3, 1.67, 13.41], [12.15, 11.87, 5.51], [3.44, 12.77, 0.11], [5.53, 8.01, 1.73], [6.96, 13.57, 4.24], [9.81, 10.2, 13.75], [12.47, 8.87, 4.42], [10.71, 5.99, 5.4], [3.84, 9.63, 8.17], [10.82, 2.62, 6.41], [6.39, 11.94, 7.26]], "Se": [[12.92, 4.27, 3.85], [0.3, 5.33, 9.19], [12.61, 13.19, 1.38], [7.42, 7.67, 0.48], [12.51, 2.69, 11.58], [2.11, 2.9, 2.91], [8.41, 9.74, 1.17], [2.78, 13.56, 6.38], [8.24, 10.66, 12.11], [10.41, 8.01, 13.42], [10.71, 10.31, 4.74], [1.73, 3.46, 12.54], [11.03, 0.85, 3.08], [11.8, 7.85, 2.53], [1.94, 12.37, 1.76], [0.93, 9.17, 3.49], [8.65, 1.93, 6.86], [9.67, 7.92, 9.65], [0.57, 8.78, 10.31], [0.51, 12.55, 12.57], [4.72, 5.9, 1.53], [6.3, 2.59, 1.13], [0.72, 6.05, 1.38], [6.22, 8.3, 3.86], [11.99, 10.69, 11.19], [2.82, 7.56, 12.84], [8.82, 4.4, 9.92], [0.72, 8.01, 8.12], [3.42, 3.92, 8.69], [6.15, 4.72, 5.34], [2.87, 0.39, 10.16], [5.8, 1.24, 4.37], [4.65, 0.84, 0.62], [12.38, 7.37, 6.12], [12.03, 14.14, 13.53], [6.07, 13.71, 8.63], [1.77, 5.81, 5.86], [2.68, 10.94, 9.35], [1.23, 1.21, 13.11], [0.71, 1.07, 3.43], [0.78, 1.13, 9.43], [10.93, 4.74, 7.31], [14.14, 9.44, 14.07], [5.32, 11.49, 0.17], [9.83, 13.6, 10.05], [5.9, 2.98, 11.71], [3.67, 7.37, 8.54], [9.5, 3.31, 13.4], [7.27, 2.49, 9.92], [0.75, 2.52, 6.44], [6.16, 7.33, 11.32], [9.26, 3.36, 3.4], [6.1, 9.96, 8.33], [3.45, 9.78, 5.94], [4.43, 5.98, 12.19], [2.71, 11.7, 12.59], [13.07, 10.88, 7.35], [5.97, 6.79, 9.03], [13.07, 3.18, 0.67], [5.2, 12.22, 3.68], [13.66, 12.9, 8.39], [7.85, 14.22, 13.0], [11.68, 1.92, 8.45], [10.53, 13.3, 6.23], [2.94, 9.16, 2.15], [8.04, 13.56, 2.24], [9.54, 9.95, 8.48], [8.64, 5.11, 12.1], [8.46, 5.4, 2.36], [13.45, 7.17, 11.38], [13.64, 12.55, 4.15], [8.95, 7.33, 5.91], [4.48, 2.53, 7.15]]}}, "density": {"method": "The volume that VASP's r²SCAN+rVV10 gave after the learned potential's quench.", "known_error": "It was about 4% under the measured density in 32 chalcogenide glasses and films.", "g_per_cm3": 4.08}, "thermal_conductivity": {"method": "Calculated by the harmonic theory of Allen and Feldman, in r²SCAN+rVV10 without spin, by our plane-wave PAW DFT code. That relaxed the cell's atoms again at its volume, to 0.003 eV/Å, and found its force constants by perturbation theory, at 300 eV and Γ. They were interpolated to 4×4×4 wavevectors, with the long-ranged forces of the Born charges. A mode's diffusivity sums its couplings to the others by the heat flux, and we gave that sum's delta function a Gaussian's standard deviation of 0.41 meV, which is four spacings of the lower half of the modes. The modes have Bose–Einstein statistics, and the structure is frozen at every temperature. Anharmonicity, the long free paths of sound waves, any electrons' heat and a film's interfaces are left out.", "known_error": "It usually reads low, and it failed its check on changes. For about 35 chalcogenide glasses and films at room temperature, it gave a median of about 0.75 of the measured value, and 0.6 to 1.15 for eight in ten. Most bulk selenides read about 0.7, as did Ge₂Sb₂Te₅, the best-measured film, while one laboratory's films and two Te-rich glasses mostly read high. It followed the changes among bulk Ge–Ga–Se glasses, but among like tellurides it did worse than assuming none. Other temperatures are unchecked, and many such glasses soften or crystallise below 600 K.", "cautions": ["Some of these results are doubtful; see the notes after them."], "at_300_k_w_per_m_k": 0.143, "along_x_y_and_z_at_300_k_w_per_m_k": [0.112, 0.156, 0.161], "by_temperature_w_per_m_k": {"100 K": 0.13, "150 K": 0.138, "200 K": 0.141, "250 K": 0.142, "300 K": 0.143, "400 K": 0.144, "500 K": 0.145, "600 K": 0.145}, "notes_on_the_results": {"cautions": ["In this cell, some interpolated modes away from Γ are imaginary, and are left out."]}}, "dielectric_response": {"method": "Perturbation theory in r²SCAN+rVV10 by our DFT code, on one shifted k-point, with the ions' part from the harmonic modes at Γ. One soft mode can dominate that part in a cell.", "known_error": "These weren't checked against measurements, and defect levels in a quenched cell's gap can inflate them. In 99 chalcogenide cells the electronic constant was a median 6% above that of a method in VASP, and the static one 9%. In this cell, the program warned that the k-points may be too few for this response.", "electronic_dielectric_constant": 7.39, "static_dielectric_constant": 18.3, "mean_born_charges_e": {"Ge": 2.34, "P": 1.52, "Se": -0.73}}, "run_times": ["r²SCAN+rVV10 relaxation, perturbation theory with a field and Allen–Feldman sums in our DFT code (100 atoms): 1,538 s on 16 vCPUs (AMD EPYC)."]}